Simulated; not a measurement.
{"formula": "CsPbBrCl2", "space_group": "P4/mbm", "property": "band gap", "method": {"name": "HSE06, without phonons or spin–orbit coupling, but for the values that name the coupling", "program": "dft", "known_error": "In our tests on 56 compounds of Tl, Pb or Bi, HSE06 without spin–orbit coupling missed the measured gap by 0.5 eV on average, and was usually too wide."}, "notes": ["The change that spin–orbit coupling makes to the gap is from HSE06 made self-consistent with it.", "If this is a halide perovskite, its gap with the coupling is far too narrow: in our tests by 0.5 eV with germanium, and in static cubic cells by 1.1 to 2.1 with tin and 1.5 with lead."], "structure": {"cell": {"a": 7.732, "c": 5.985}, "sites": [["Cs", "2c", 0, 0.5, 0.5], ["Pb", "2a", 0, 0, 0], ["Br", "2b", 0, 0, 0.5], ["Cl", "4g", 0.178, 0.678, 0]], "relaxed_in": "r²SCAN+rVV10", "starting_structure": "a calculated one, made by putting other elements into a structure from the Materials Project or the Crystallography Open Database and relaxing it with the learned potential PET-OMat"}, "values": {"band_gap_eV": 2.61, "gap_type": "direct", "valence_top_at": "Z", "conduction_bottom_at": "Z", "least_direct_gap_eV": 2.61, "band_gap_with_spin_orbit_eV": 1.71, "least_direct_gap_with_spin_orbit_eV": 1.71}, "measured": ["Measured on CsPbBrCl2 (alloy, Pnma): band gap 2.88 eV."], "ground_state": {"method": "r²SCAN+rVV10", "program": "dft", "energy_above_hull_meV_per_atom": 11, "band_gap_eV": 2.27, "band_gap_with_spin_orbit_eV": 1.38, "magnetic_order": "none"}, "run_times": {"this_property": ["HSE06 single point with band energies, 2 runs (10 atoms): 9 s (36 k-points, bands at 2 k-points) and 9 s (3×3×3 k-mesh, bands at 1 k-point) on 16 vCPUs.", "HSE06+SOC single point with band energies (10 atoms, 3×3×3 k-mesh, bands at 1 k-point): 71 s on 16 vCPUs (Intel Xeon).", "Together these used 24 vCPU-minutes."]}}